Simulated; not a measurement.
{"title": "First ligand exchange, on β-Si₃N₄(0001) with 6.0 NH₂ and 6.0 NH per nm²: SiMeCl₃ binds at N–H and loses Cl as HCl", "sort": "first ligand exchange", "process": "Steps of this sort occur in a precursor's half-cycle of atomic layer deposition. These molecules and this surface are one of many combinations that were calculated for comparison, and need not be a working process.", "equation": "N–H* + SiMeCl₃ → N–SiMeCl₂* + HCl", "notation": "A star marks what is bound to the surface. Me is methyl.", "surface": "β-Si₃N₄(0001) with 6.0 NH₂ and 6.0 NH per nm²", "molecules": ["SiMeCl₃, trichloro(methyl)silane", "HCl, hydrogen chloride"], "series": [{"series": "on several surfaces: SiMeCl₃ binds at X–H and loses Cl as HCl", "what_changes": "the surface", "here": "β-Si₃N₄(0001) with 6.0 NH₂ and 6.0 NH per nm²"}, {"series": "on β-Si₃N₄(0001) with 6.0 NH₂ and 6.0 NH per nm²: SiMeL₃ binds at N–H and loses L as HL", "what_changes": "the ligand L", "here": "Cl"}, {"series": "on β-Si₃N₄(0001) with 6.0 NH₂ and 6.0 NH per nm²: a precursor of Si binds at N–H and loses Cl as HCl", "what_changes": "the rest of the precursor", "here": "SiMeCl₃"}], "method": {"slab": "The slab was cut from the bulk crystal, with five atomic planes. Its lowest layers are held at the bulk's places, and their cut bonds are capped with H. Its top was annealed with the learned potential PET-MAD-S 1.6, and r²SCAN+rVV10 then chose among several forms. The cell has r²SCAN+rVV10's own lattice constants. The crystal's own narrow channels run straight through the slab, to its held back. For this record DFT relaxed all but the 60 held atoms of the slab's 159 (Si₄₅N₆₉H₄₅), in a periodic cell of 13.16 by 13.16 Å at 120° (1.50 nm²) that is 27.5 Å high. Any DFT that went into making the slab beforehand, as for its lattice constants, was done in our DFT code, another plane-wave PAW code.", "dft": "Plane-wave PAW DFT in VASP 6.6.1, with a cutoff of 500 eV, the Γ point alone, Gaussian smearing of 0.01 eV and a dipole correction. Each gas is one molecule in a box, at the same cutoff. The PAW datasets are VASP's C_GW_new, Cl_h, H_GW, N_GW_new and Si, whose projectors are applied in real space on slabs. Structures were converged on r²SCAN+rVV10's own forces, to 0.03 eV/Å unless a doubt says otherwise, by our optimiser, in which a learned potential only chooses the next point. Each energy is then a single point from a fresh start, with its total moment held at a whole number. Where a closed shell on a slab had orbitals that polarise easily, or a narrow gap, a start with opposed moments was tried too, and a triplet if that won, if the gap was narrow or, in r²SCAN+rVV10, if one atom had filled and empty levels close together. A molecule with a small gap was tried at other total moments. Other methods began from r²SCAN+rVV10's moments, and on a slab kept an open shell's total. The lowest state is given, and that search can miss a lower one. The values in HSE06-D3(BJ), rev-vdW-DF2 and RPBE are such single points on r²SCAN+rVV10's structures, and not those methods' own minima or saddles. RPBE has no dispersion term, so can put a state that dispersion binds, as it does a large adsorbed molecule, far too high. Short launches in RPBE start each run, seed its spins, and print the charges of r²SCAN+rVV10's orbitals, which they then hold still. Their energies and forces, of which VASP can warn, aren't used.", "search": "Paths were searched with the potential PET-MAD (PET-MAD-S 1.6, learned from r²SCAN without spin), with D3(BJ) added. From 16 choices of reacting atoms it relaxed 224 poses with the bonds half made, tried to climb from 32 of them to saddles, and drove the bonds from 20 other starts, and found 31 paths, repeats included. The choices were of these sorts: at an NH₂ bonded to one Si, with that group's own hydrogen; at an NH₂ bonded to one Si, with the proton brought to an NH bonded to two Si; at an NH₂ bonded to one Si, with the proton brought to an NH₂ bonded to one Si; at an NH bonded to two Si, with that group's own hydrogen; at an NH bonded to two Si, with the proton brought to an NH₂ bonded to one Si; at an NH bonded to two Si, with the proton brought to an NH bonded to two Si. A second learned potential made 182 further searches for saddles and relaxed 200 poses of the adsorbed gas. The path that is given began as the second potential's proposal. 9 of the lowest paths were then tried in DFT. Each saddle has a negative curvature in DFT, and was followed down on both sides. A lower path, or another reaction altogether, may exist. Any barrier between the gas and the path's start wasn't searched for in DFT.", "clusters": "A value “on a cluster” is the slab's in HSE06-D3(BJ), plus the named method's less HSE06-D3(BJ)'s on CH14Cl3N3Si4, which is cut from each structure around the reacting atoms, with H on its 8 cut bonds. A gas is its own cluster. Those runs are PySCF's, all-electron and scalar-relativistic (X2C), with density fitting and no counterpoise correction. The functionals are in x2c-TZVPPall with added diffuse functions, and the VV10 and rVV10 terms are evaluated on densities that were converged without them. Whatever the cluster leaves out, such as most of a molecule's binding by dispersion, stays the hybrid's. As a test of the cut, the change from r²SCAN+rVV10 to HSE06-D3(BJ) in the barrier differs by 0.01 eV between cluster and slab, or 2% of that value. In six other cases, ωB97M-V's values on a cluster lay a mean 0.07 eV (6%) from its values on the whole slab in our DFT code, mostly binding more, and 0.19 eV (25%) for one adsorption.", "zero_point_terms": "They are harmonic, from the vibrations of 16 atoms at and around the reacting bonds, with all the others held. Each is for r²SCAN+rVV10's own states, and needn't suit a method whose value is between others. DFT's are from central differences of 0.03 Å, which soften the turning of an X–H, so that a free H₂'s or HF's reads up to about 200i cm⁻¹. "}, "known_errors": ["This sort of step missed our check against measurements. Against 4 measured apparent activation energies, of silanes with silica's OH and of water with Al–CH₃, with zero-point terms added, r²SCAN+rVV10 was off by 0.27 eV on average (31% of their mean size), and too low in 2. On the same structures the error was 0.26 eV (30%) in HSE06-D3(BJ), 0.28 eV (33%) in rev-vdW-DF2, 0.48 eV (56%) in RPBE. Of 5 differences over 0.3 eV between those cases, r²SCAN+rVV10 had the right sign in 3, and was off by 0.45 eV (55%) on average. One reference was measured in supercritical CO₂, and one is our slope through two measured rates. No barrier of a metal precursor, or on a nitride, was checked. As a rough test of energies, one molecule's ligand exchanges in r²SCAN+rVV10 released this share of a whole cycle's measured heat, which includes the film's condensation: 72% for Al₂O₃. These checks, and any counts of repeated searches, are from calculations in our DFT code, another code. On our DFT code's structures for 81 cases, VASP's barriers and energies differed from that code's by a mean 0.016 eV in r²SCAN+rVV10 (1.4% of their mean size), by 0.009 eV or less in HSE06-D3(BJ) and RPBE (under 1%), and by 0.031 eV in rev-vdW-DF2 (3%). In the 38 quickest of 64 cases that were repeated whole, r²SCAN+rVV10's values differed by a median 0.013 eV (1%). But three of those searches ended with another path or site, and had values up to fourfold, or 1.5 eV, apart.", "In 97 random steps of this kind, searched with one potential, a second search with twice the tries found a path more than 0.1 eV lower, or one with no barrier, in 16, where barriers averaged 0.9 eV. Three slower ones hadn't ended, and neither search can find a mechanism that wasn't among its routes.", "In our DFT code, a finer k-mesh moved barriers and reaction energies by under 0.01 eV on average (under 1%), and by 0.17 eV at most.", "Energies are electronic ones, extrapolated to no smearing, with no zero-point, thermal or entropy terms and no spin–orbit coupling. They hold for this slab and coverage, and the slab's size wasn't varied for this case."], "doubts": ["Some of these results are doubtful; see the notes after them."], "reacting_bonds": {"site_and_mechanism": "at an NH₂ bonded to one Si, with the proton brought to an NH bonded to two Si (as the search began, since a pair that it drew together doesn't meet on the path)", "bonds_to_form": ["Si160–N134"], "bonds_to_break": ["N134–H137", "Si160–Cl166"], "pairs_that_the_search_drew_together": ["H137–Cl166", "H137–N104"]}, "outcome": "Three saddles were found on the path.", "values": [{"quantity": "barrier", "definition": "The energy of saddle 1 less that of the adsorbed complex. It's the path's largest rise from a minimum to a later saddle. The path itself starts 0.13 eV above the latter, and no barrier between those two was calculated. In RPBE, another of the path's saddles or minima gives a larger value, which is the one given.", "eV": {"r²SCAN+rVV10": 0.42, "HSE06-D3(BJ)": 0.42, "rev-vdW-DF2": 0.43, "RPBE": 1.12, "ωB97M-V on a cluster": 0.42}, "agreement": "The slab's 3 methods with dispersion span 0.01 eV, or 2% of r²SCAN+rVV10's value.", "zero_point_term_to_add_eV": {"r²SCAN+rVV10": 0.02}}, {"quantity": "saddle's energy from the gas", "definition": "The energy of saddle 1 less that of the reactants apart. It's negative where the saddle lies below the gas's level. In RPBE, another of the path's saddles or minima gives a larger value, which is the one given.", "eV": {"r²SCAN+rVV10": -0.03, "HSE06-D3(BJ)": -0.11, "rev-vdW-DF2": 0.01, "RPBE": 1.25, "ωB97M-V on a cluster": -0.08}, "agreement": "The slab's 3 methods with dispersion lie on both sides of zero, and span 0.12 eV.", "zero_point_term_to_add_eV": {"r²SCAN+rVV10": 0.04}}, {"quantity": "reverse barrier, out of an earlier well", "definition": "The energy of saddle 1 less that of intermediate 2. It's the largest such rise on the way back from the path's end. In RPBE, another of the path's saddles or minima gives a larger value, which is the one given. Intermediate 2 comes before the step's own change is complete, and from the path's end back to it the largest rise is only 0.08 eV in r²SCAN+rVV10.", "eV": {"r²SCAN+rVV10": 0.3, "HSE06-D3(BJ)": 0.39, "rev-vdW-DF2": 0.3, "RPBE": 0.04, "ωB97M-V on a cluster": 0.3}, "agreement": "The slab's 3 methods with dispersion span 0.09 eV, or 30% of r²SCAN+rVV10's value.", "zero_point_term_to_add_eV": {"r²SCAN+rVV10": -0.02}}, {"quantity": "largest rise", "definition": "Each method's own largest rise from one state to a later one, between the reactants and the products, among the states that it calculated. In r²SCAN+rVV10 it's from the adsorbed complex to saddle 1.", "eV": {"r²SCAN+rVV10": 0.42, "HSE06-D3(BJ)": 0.42, "rev-vdW-DF2": 0.43, "RPBE": 1.25, "ωB97M-V on a cluster": 0.42}, "agreement": "The slab's 3 methods with dispersion span 0.01 eV, or 2% of r²SCAN+rVV10's value.", "zero_point_term_to_add_eV": {"r²SCAN+rVV10": 0.02}}, {"quantity": "adsorption energy", "definition": "The energy of the adsorbed complex less that of the reactants apart. It's negative where the gas binds, before it reacts. Places near the reacting sites were searched, and DFT also began from the lowest pose of a separate search over the whole face.", "eV": {"r²SCAN+rVV10": -0.45, "HSE06-D3(BJ)": -0.53, "rev-vdW-DF2": -0.42, "RPBE": 0.14, "ωB97M-V on a cluster": -0.5}, "agreement": "The slab's 3 methods with dispersion agree on the sign, and span 0.11 eV, or 24% of r²SCAN+rVV10's value. RPBE, without dispersion, has the opposite sign to r²SCAN+rVV10.", "zero_point_term_to_add_eV": {"r²SCAN+rVV10": 0.02}}, {"quantity": "reaction energy", "definition": "The energy of the products apart less that of the reactants apart. It's negative where the step releases energy. The surface after was relaxed from this path's end, and may not be in its lowest form.", "eV": {"r²SCAN+rVV10": -0.11, "HSE06-D3(BJ)": -0.26, "rev-vdW-DF2": -0.09, "RPBE": 0.53, "ωB97M-V on a cluster": -0.22}, "agreement": "The slab's 3 methods with dispersion agree on the sign, and span 0.17 eV, or 155% of r²SCAN+rVV10's value. RPBE, without dispersion, has the opposite sign to r²SCAN+rVV10.", "zero_point_term_to_add_eV": {"r²SCAN+rVV10": -0.12}}, {"quantity": "reaction energy to the lowest product found", "definition": "The same equation's energy, to the lowest product of a separate search over sites and conformers, which a learned potential proposed and DFT relaxed. No path to that product was calculated. This case's series take this value. Its route or site, before it relaxed: at an NH₂ bonded to one Si, with the proton brought to an NH₂ bonded to one Si. In it N134 is bonded to H140, Si160 and Si86; N143 is bonded to H149, H147 and Si89; Si160 is bonded to N134, C161, Cl165 and Cl167.", "eV": {"r²SCAN+rVV10": -0.18, "HSE06-D3(BJ)": -0.35, "rev-vdW-DF2": -0.17, "RPBE": 0.47}, "agreement": "The slab's 3 methods with dispersion agree on the sign, and span 0.18 eV, or 100% of r²SCAN+rVV10's value. RPBE, without dispersion, has the opposite sign to r²SCAN+rVV10."}, {"quantity": "reaction energy before anything leaves", "definition": "The energy of the path's end less that of the reactants apart. At the path's end the acid is a salt, with its proton on N104, 3.0 Å from the halide.", "eV": {"r²SCAN+rVV10": -0.26, "HSE06-D3(BJ)": -0.38, "rev-vdW-DF2": -0.16, "RPBE": 1.21, "ωB97M-V on a cluster": -0.32}, "agreement": "The slab's 3 methods with dispersion agree on the sign, and span 0.22 eV, or 85% of r²SCAN+rVV10's value. RPBE, without dispersion, has the opposite sign to r²SCAN+rVV10.", "zero_point_term_to_add_eV": {"r²SCAN+rVV10": 0.04}}, {"quantity": "desorption energy of what leaves", "definition": "The energy of the products apart less that of the path's end. It includes the surface's relaxation afterwards, and no barrier to it was searched for. At the path's end the acid is a salt, with its proton on N104, 3.0 Å from the halide.", "eV": {"HSE06-D3(BJ)": 0.12, "rev-vdW-DF2": 0.07, "RPBE": -0.68, "ωB97M-V on a cluster": 0.1}, "zero_point_term_to_add_eV": {"r²SCAN+rVV10": -0.16}}], "rate_constants": {"about": "log₁₀ of rates in s⁻¹ over one saddle at one site, by harmonic transition-state theory. Each takes its method's energies, and r²SCAN+rVV10's quantum vibrations of the atoms that the zero-point terms cover, with those under 50 cm⁻¹ raised to that. The spread is that of the methods with dispersion. It isn't the whole error, since tunnelling, other paths, anharmonic motion and the other atoms' entropy are left out. None is given where a barrier is too low for the theory, or from a molecule that the method binds by under 3kT. They haven't been checked against measurements, and aren't rates of growth or etching.", "tables": [{"of": "From the gas over saddle 1. It's for a free site and an ideal gas at 1 Torr, and holds while adsorbed molecules mostly desorb again. None is given where they would mostly fill the site. In RPBE another saddle or minimum gives a larger rise, so there the step is probably slower.", "rates": [{"celsius": 100, "log10_per_second": {"r²SCAN+rVV10": -0.4, "HSE06-D3(BJ)": 0.7, "rev-vdW-DF2": -0.9, "RPBE": -13.7, "ωB97M-V on a cluster": 0.4}, "spread_in_decades": 1.6}, {"celsius": 200, "log10_per_second": {"r²SCAN+rVV10": -0.2, "HSE06-D3(BJ)": 0.6, "rev-vdW-DF2": -0.6, "RPBE": -10.7, "ωB97M-V on a cluster": 0.4}, "spread_in_decades": 1.2}, {"celsius": 300, "log10_per_second": {"r²SCAN+rVV10": -0.1, "HSE06-D3(BJ)": 0.6, "rev-vdW-DF2": -0.4, "RPBE": -8.8, "ωB97M-V on a cluster": 0.4}, "spread_in_decades": 1.0}, {"celsius": 400, "log10_per_second": {"r²SCAN+rVV10": 0.0, "HSE06-D3(BJ)": 0.6, "rev-vdW-DF2": -0.3, "RPBE": -7.4, "ωB97M-V on a cluster": 0.4}, "spread_in_decades": 0.9}]}, {"of": "From the adsorbed complex over saddle 1. The molecule can desorb instead, so this doesn't rank gases by how readily they react. In RPBE another saddle or minimum gives a larger rise, so there the step is probably slower.", "rates": [{"celsius": 100, "log10_per_second": {"r²SCAN+rVV10": 6.1, "HSE06-D3(BJ)": 6.0, "rev-vdW-DF2": 6.0, "RPBE": null, "ωB97M-V on a cluster": 6.1}, "spread_in_decades": 0.1}, {"celsius": 200, "log10_per_second": {"r²SCAN+rVV10": 7.3, "HSE06-D3(BJ)": 7.3, "rev-vdW-DF2": 7.2, "RPBE": null, "ωB97M-V on a cluster": 7.3}, "spread_in_decades": 0.1}, {"celsius": 300, "log10_per_second": {"r²SCAN+rVV10": 8.1, "HSE06-D3(BJ)": 8.1, "rev-vdW-DF2": 8.0, "RPBE": null, "ωB97M-V on a cluster": 8.1}, "spread_in_decades": 0.1}, {"celsius": 400, "log10_per_second": {"r²SCAN+rVV10": 8.7, "HSE06-D3(BJ)": 8.6, "rev-vdW-DF2": 8.6, "RPBE": null, "ωB97M-V on a cluster": 8.7}, "spread_in_decades": 0.1}]}]}, "notes": ["Where two minima follow each other on the path, the saddle between them wasn't located. They can differ in conformation or in bonding.", "HSE06-D3(BJ)'s exact exchange is on VASP's coarser grid (PRECFOCK = Fast). "], "states": {"about": "All of these are r²SCAN+rVV10's, unless a key names another method. An atom's number is its place in the cell, and a bonded neighbour is any atom within about 1.3 times the sum of the covalent radii, which at a saddle can be a mere contact. Energies count from the surface before the step, with any arriving gas far away. An imaginary wavenumber is from DFT's curvature along a direction that the optimiser's model gave, so its size is roughly a lower limit. Stiff vibrations are the harmonic ones above 1300 cm⁻¹, of the atoms around the reacting bonds alone. A slab's gap and edges are those of the whole thin slab at its k-points, surface states and underside included, so they aren't the material's own. Where a molecule has no bound empty level, its LUMO is a state of its box. The dipole is the whole cell's, and is positive where its positive end is on top. Bader's charges are from VASP's smooth valence density, in basins that critic2 found, and in tests lay up to 0.23 e from those of our DFT code (about 6% of Si's, and 10% of H's). ", "in_order": [{"state": "the surface before the step", "is": "a minimum", "lengths_Å": {"N134–H137": 1.01, "H137–N104": 3.8}, "stiff_vibrations_per_cm": [1527, 3393, 3502, 3602], "bonded_neighbours_Å": {"N104": "H128 1.02, Si68 1.71, Si91 1.71", "N134": "H140 1.01, H137 1.01, Si86 1.73", "H137": "N134 1.01"}, "bader_charges_e": {"N104": -2.02, "N134": -1.65, "H137": 0.41}, "gap_eV": {"r²SCAN+rVV10": 3.7, "HSE06-D3(BJ)": 4.14}, "band_edges_from_the_vacuum_eV": {"r²SCAN+rVV10": {"highest_filled": -4.24, "lowest_empty": -0.54}, "HSE06-D3(BJ)": {"highest_filled": -4.87, "lowest_empty": -0.73}}, "dipole_e_Å": 0.75}, {"state": "the arriving gas", "is": "a molecule of SiCH₃Cl₃", "lengths_Å": {"Si160–Cl166": 2.04}, "stiff_vibrations_per_cm": [1437, 1438, 3035, 3127, 3128], "bonded_neighbours_Å": {"Si160": "C161 1.84, Cl166 2.04, Cl167 2.04, Cl165 2.04", "Cl166": "Si160 2.04"}, "bader_charges_e": {"Si160": 2.86, "Cl166": -0.75}, "homo_lumo_gap_eV": {"r²SCAN+rVV10": 7.51, "HSE06-D3(BJ)": 8.06}}, {"state": "the adsorbed complex", "is": "a minimum off the path, the lowest that was found with the gas whole, which may lie at another site", "energy_eV": -0.45, "lengths_Å": {"Si160–Cl166": 2.05, "Cl166–H158": 2.64, "Cl166–H137": 2.87}, "bonded_neighbours_Å": {"H137": "N134 1.01", "H158": "N152 1.01", "Si160": "C161 1.83, Cl165 2.04, Cl167 2.04, Cl166 2.05", "Cl166": "Si160 2.05"}, "bader_charges_e": {"H137": 0.42, "H158": 0.44, "Si160": 2.84, "Cl166": -0.75, "sum over the atoms from the gas": -0.01}, "gap_eV": {"r²SCAN+rVV10": 3.52, "HSE06-D3(BJ)": 4.04}, "dipole_e_Å": 0.54}, {"state": "the path's start", "is": "a minimum", "energy_eV": -0.32, "lengths_Å": {"Si160–N134": 4.07, "N134–H137": 1.01, "Si160–Cl166": 2.05, "H137–Cl166": 2.64, "H137–N104": 3.79}}, {"state": "saddle 1", "is": "a saddle", "energy_eV": -0.03, "lengths_Å": {"Si160–N134": 2.55, "N134–H137": 1.02, "Si160–Cl166": 2.08, "H137–Cl166": 2.67, "H137–N104": 2.71}, "angles_deg": {"H137–N134–Si160": 93, "Cl166–Si160–N134": 79}, "bonded_neighbours_Å": {"N104": "H128 1.02, Si68 1.71, Si91 1.71", "N134": "H137 1.02, H140 1.02, Si86 1.77", "H137": "N134 1.02", "Si160": "C161 1.86, Cl167 2.06, Cl165 2.07, Cl166 2.08", "Cl166": "Si160 2.08"}, "bader_charges_e": {"N104": -2.02, "N134": -1.62, "H137": 0.42, "Si160": 2.82, "Cl166": -0.76}, "gap_eV": {"r²SCAN+rVV10": 3.37, "HSE06-D3(BJ)": 4.11}, "dipole_e_Å": 0.41}, {"state": "intermediate 1", "is": "a minimum", "lengths_Å": {"Si160–N134": 2.03, "N134–H137": 1.02, "Si160–Cl166": 2.14, "H137–Cl166": 2.57, "H137–N104": 2.61}}, {"state": "intermediate 2", "is": "a minimum", "energy_eV": -0.33, "lengths_Å": {"Si160–N134": 1.84, "N134–H137": 1.06, "Si160–Cl166": 2.22, "H137–Cl166": 2.66, "H137–N104": 1.74}, "bonded_neighbours_Å": {"N104": "H128 1.03, Si68 1.72, Si91 1.74", "N134": "H140 1.03, H137 1.06, Si160 1.84, Si86 1.86", "H137": "N134 1.06", "Si160": "N134 1.84, C161 1.87, Cl165 2.08, Cl166 2.22, Cl167 2.32", "Cl166": "Si160 2.22"}, "bader_charges_e": {"N104": -2.01, "N134": -1.82, "H137": 0.53, "Si160": 2.84, "Cl166": -0.77}, "gap_eV": {"r²SCAN+rVV10": 4.29, "HSE06-D3(BJ)": 4.85}, "dipole_e_Å": -0.16}, {"state": "saddle 2", "is": "a saddle", "energy_eV": -0.19, "lengths_Å": {"Si160–N134": 1.79, "N134–H137": 1.31, "Si160–Cl166": 2.23, "H137–Cl166": 2.9, "H137–N104": 1.28}, "angles_deg": {"H137–N134–Si160": 119, "Cl166–Si160–N134": 91}, "imaginary_wavenumber_per_cm": 876, "bonded_neighbours_Å": {"N104": "H128 1.04, H137 1.28, Si68 1.77, Si91 1.78", "N134": "H140 1.03, H137 1.31, Si160 1.79, Si86 1.80", "H137": "N104 1.28, N134 1.31", "Si160": "N134 1.79, C161 1.87, Cl165 2.08, Cl166 2.23, Cl167 2.38", "Cl166": "Si160 2.23"}, "bader_charges_e": {"N104": -1.93, "N134": -1.88, "H137": 0.51, "Si160": 2.84, "Cl166": -0.78}, "gap_eV": {"r²SCAN+rVV10": 4.46, "HSE06-D3(BJ)": 5.02}, "dipole_e_Å": -0.37}, {"state": "intermediate 3", "is": "a minimum", "energy_eV": -0.27, "lengths_Å": {"Si160–N134": 1.75, "N134–H137": 1.66, "Si160–Cl166": 2.24, "H137–Cl166": 3.07, "H137–N104": 1.08}}, {"state": "saddle 3", "is": "a saddle", "energy_eV": -0.22, "lengths_Å": {"Si160–N134": 1.74, "N134–H137": 1.67, "Si160–Cl166": 2.63, "H137–Cl166": 2.94, "H137–N104": 1.07}, "angles_deg": {"H137–N134–Si160": 119, "Cl166–Si160–N134": 85}, "bonded_neighbours_Å": {"N104": "H128 1.03, H137 1.07, Si68 1.80, Si91 1.82", "N134": "H140 1.02, Si160 1.74, Si86 1.76", "H137": "N104 1.07", "Si160": "N134 1.74, C161 1.86, Cl165 2.07, Cl167 2.19, Cl166 2.63", "Cl166": "Si160 2.63"}, "bader_charges_e": {"N104": -1.86, "N134": -1.95, "H137": 0.53, "Si160": 2.85, "Cl166": -0.76}, "gap_eV": {"r²SCAN+rVV10": 4.55, "HSE06-D3(BJ)": 5.0}, "dipole_e_Å": -0.45}, {"state": "the path's end", "is": "a minimum", "energy_eV": -0.26, "lengths_Å": {"Si160–N134": 1.72, "N134–H137": 1.75, "Si160–Cl166": 3.11, "H137–Cl166": 2.99, "H137–N104": 1.05}, "bonded_neighbours_Å": {"N104": "H128 1.04, H137 1.05, Si68 1.81, Si91 1.83", "N134": "H140 1.03, Si160 1.72, Si86 1.76", "H137": "N104 1.05", "Si160": "N134 1.72, C161 1.85, Cl165 2.06, Cl167 2.12", "Cl166": "none"}, "bader_charges_e": {"N104": -1.84, "N134": -1.95, "H137": 0.52, "Si160": 2.89, "Cl166": -0.77}, "gap_eV": {"r²SCAN+rVV10": 4.52, "HSE06-D3(BJ)": 4.99}, "dipole_e_Å": -0.36}, {"state": "the surface after the step", "is": "a minimum", "lengths_Å": {"Si160–N134": 1.68}, "stiff_vibrations_per_cm": [1436, 1443, 3027, 3087, 3114, 3123, 3301], "bonded_neighbours_Å": {"N104": "H128 1.03, Si68 1.72, Si91 1.72", "N134": "H140 1.04, Si160 1.68, Si86 1.74", "Si160": "N134 1.68, C161 1.85, Cl165 2.07, Cl167 2.08"}, "bader_charges_e": {"N104": -2.01, "N134": -2.06, "Si160": 2.91}, "gap_eV": {"r²SCAN+rVV10": 3.92, "HSE06-D3(BJ)": 4.41}, "band_edges_from_the_vacuum_eV": {"r²SCAN+rVV10": {"highest_filled": -4.73, "lowest_empty": -0.81}, "HSE06-D3(BJ)": {"highest_filled": -5.35, "lowest_empty": -0.95}}, "dipole_e_Å": 0.35}, {"state": "the leaving gas", "is": "a molecule of HCl", "lengths_Å": {"H137–Cl166": 1.28}, "stiff_vibrations_per_cm": [2973], "bonded_neighbours_Å": {"H137": "Cl166 1.28", "Cl166": "H137 1.28"}, "bader_charges_e": {"H137": 0.29, "Cl166": -0.29}, "homo_lumo_gap_eV": {"r²SCAN+rVV10": 7.79, "HSE06-D3(BJ)": 8.31}}]}, "structures": {"about": "Positions in Å of the reacting groups and the atoms that hold them, with the vacuum along +z. The slab is periodic in its plane, so two bonded atoms may be printed a cell apart. The minima and saddles are r²SCAN+rVV10's.", "the path's start": "Si68 2.67 7.40 11.56; Si86 1.54 9.80 13.02; Si91 1.14 5.16 13.02; N104 2.17 6.52 12.93; H128 2.93 6.48 13.62; N134 2.11 8.97 14.41; H137 2.14 9.52 15.26; H140 1.80 8.03 14.58; Si160 0.61 9.81 18.10; C161 0.36 9.97 19.91; H162 1.22 9.57 20.45; H163 -0.53 9.43 20.22; H164 0.24 11.03 20.19; Cl165 0.85 7.85 17.58; Cl166 2.29 10.84 17.55; Cl167 -0.97 10.57 17.06", "saddle 1": "Si68 2.67 7.40 11.55; Si86 1.54 9.82 13.02; Si91 1.14 5.15 13.01; N104 2.18 6.50 12.92; H128 2.93 6.43 13.60; N134 1.94 8.88 14.46; H137 2.93 8.62 14.44; H140 1.47 7.98 14.34; Si160 1.90 9.10 17.00; C161 1.91 9.24 18.86; H162 2.80 8.75 19.27; H163 1.02 8.76 19.28; H164 1.92 10.29 19.16; Cl165 1.94 7.04 16.77; Cl166 3.70 10.04 16.57; Cl167 0.12 10.06 16.57", "saddle 2": "Si68 2.70 7.41 11.53; Si86 1.48 9.82 13.00; Si91 1.14 5.17 13.04; N104 2.23 6.58 13.01; H128 3.09 6.31 13.53; N134 1.57 8.67 14.38; H137 1.90 7.55 13.77; H140 0.56 8.51 14.49; Si160 2.10 8.91 16.07; C161 2.83 10.43 16.88; H162 3.92 10.45 16.84; H163 2.50 10.43 17.92; H164 2.40 11.33 16.42; Cl165 1.49 7.29 17.23; Cl166 4.08 8.00 15.63; Cl167 -0.02 9.95 16.45", "saddle 3": "Si68 2.71 7.43 11.50; Si86 1.48 9.82 13.03; Si91 1.12 5.11 13.03; N104 2.25 6.55 13.00; H128 3.12 6.33 13.51; N134 1.56 8.76 14.43; H137 1.88 7.32 13.64; H140 0.57 8.51 14.50; Si160 2.03 8.95 16.09; C161 3.22 10.18 16.80; H162 4.12 10.28 16.19; H163 3.54 9.80 17.77; H164 2.73 11.14 16.96; Cl165 1.64 7.21 17.15; Cl166 4.23 7.72 15.36; Cl167 0.20 9.98 16.73", "the path's end": "Si68 2.71 7.44 11.51; Si86 1.46 9.84 13.03; Si91 1.13 5.11 13.03; N104 2.25 6.56 13.01; H128 3.13 6.40 13.54; N134 1.50 8.81 14.46; H137 1.86 7.31 13.64; H140 0.54 8.43 14.45; Si160 1.79 9.08 16.14; C161 3.21 10.11 16.71; H162 4.00 10.16 15.97; H163 3.63 9.65 17.61; H164 2.85 11.11 16.97; Cl165 1.52 7.31 17.14; Cl166 4.35 7.54 15.27; Cl167 0.09 10.15 16.79"}, "notes_on_the_results": {"doubts": ["One of the potential's lowest adsorbed complexes reacted as DFT relaxed it, by this step or another, so there may be a way with no barrier, or a deeper well before the saddle."]}, "run_times": ["search for the step's paths with the learned potential PET-MAD and D3(BJ) (167 atoms): 11,733 s on 16 vCPUs (AMD EPYC).", "first guesses at the step's saddles with the learned potential PET-MAD and D3(BJ) (167 atoms): 1,145 s on 16 vCPUs (AMD EPYC).", "searches for saddles and their ends with a learned potential, and not DFT, 3 runs (167 atoms): 14 to 498 s each on one shared H100.", "relaxations with a learned potential, and not DFT, 2 runs (165 to 167 atoms): 31 to 54 s each on one shared H100.", "checks of the proposed structures with the learned potential PET-MAD and D3(BJ), 2 runs (167 atoms): 74 to 1,815 s each on 8 vCPUs (AMD EPYC).", "search for the lowest product with the learned potential PET-MAD and D3(BJ) (167 atoms): 571 s on 16 vCPUs (AMD EPYC).", "single points of a molecule or a capped cluster in HSE06-D3(BJ), ωB97M-V, r²SCAN+rVV10, in a triple-zeta basis, in PySCF, 4 runs (2 to 23 atoms): 7 to 189 s each on 8 vCPUs (AMD EPYC, Intel Xeon).", "single points of a molecule or a capped cluster in HSE06-D3(BJ), ωB97M-V, r²SCAN+rVV10, in a triple-zeta basis, in PySCF, 6 runs (25 atoms): 180 to 243 s each on 16 vCPUs (AMD EPYC, Intel Xeon)."]}